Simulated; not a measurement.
{"formula": "CaYAuSi3", "space_group": "Fmmm", "property": "orbital make-up of the electronic states", "method": {"name": "r²SCAN, with Löwdin's projections of the states", "program": "our DFT code", "known_error": "In our tests on 61 crystals, our DFT code and VASP agreed within 0.05 eV on a centre and 1 point on a share nine times in ten, but another choice of orbitals often changes a share by 10 to 60% of itself, and typically moves a centre by 0.1 eV, or by 0.3 for an early metal's d and 0.7 for a metal's p."}, "notes": ["Our DFT code projects the states on free atoms' orbitals, made orthogonal by Löwdin's method, and our own script averages over energy, so counts and shares are approximate.", "A shell's centre is the mean energy of the middle 80% of its filled states, over all its element's atoms, and its marks are the means around their 10% and 90% points. Its count includes its share of the bonds, so a formally empty shell has one too.", "Energies are from the Fermi level, and states are counted down to −12 eV, or −17 for Y 4d and Si 3p. A shell may have gaps between its marks, so its centre is a mean and needn't be a level. Weight in a distant band can pull a mark far out, and the centre too.", "Densities of states are of both spins, and are converged to about 5%, except beside narrow peaks and in dips. Those at the Fermi level are averaged over about 0.1 eV, so beside a steep edge they take in its tail.", "The rest of the states lies in shells that aren't named, such as most elements' outer s, or in no orbital, as between the atoms. Most metals' empty p shells aren't projected on, so their neighbours' counts and shares take in part of that weight.", "The empty d shell of Ca is projected on for the shares, and not for the counts.", "The d shells of Ca and Y are wide enough to take in part of the neighbours' states, so their weight in the filled states and at the Fermi level can be too high.", "These states are calculated without spin–orbit coupling, which would split Au 5d."], "values": {"filled_shells": {"Y 4d": {"electrons_per_atom": 2.2, "centre_eV": -2.6, "lower_mark_eV": -7.8, "upper_mark_eV": -0.2}, "Au 5d": {"electrons_per_atom": 9.5, "centre_eV": -6.07, "lower_mark_eV": -7.4, "upper_mark_eV": -4.5}, "Si 3p": {"electrons_per_atom": 3.3, "centre_eV": -3.71, "lower_mark_eV": -7.9, "upper_mark_eV": -1.2}}, "states_at_the_fermi_level_per_eV_per_atom": 0.37, "mean_states_per_eV_per_atom_in_ranges_from_the_fermi_level": {"−1.5 to 0 eV": 0.33, "−0.3 to 0 eV": 0.35, "0 to 0.3 eV": 0.32, "0 to 1.5 eV": 0.32}, "shares_at_the_fermi_level_percent": {"Y 4d": 44, "Si 3p": 22, "Ca 3d": 16, "Au 5d": 4, "the rest": 14}, "states_at_the_fermi_level_per_eV_per_atom_of_its_element": {"Ca 3d": 0.36, "Y 4d": 0.99, "Au 5d": 0.092, "Si 3p": 0.17}}, "structure": {"cell": {"a": 8.199, "b": 8.482, "c": 14.134}, "sites": [["Ca", "8h", 0, 0.249, 0], ["Y", "8f", 0.25, 0.25, 0.25], ["Au", "8i", 0, 0, 0.3336], ["Si", "8i", 0, 0, 0.1646], ["Si", "16n", 0.2458, 0, 0.083]], "relaxed_in": "r²SCAN", "starting_structure": "a calculated one from the Open Quantum Materials Database"}, "ground_state": {"method": "r²SCAN", "program": "our DFT code", "energy_above_hull_meV_per_atom": 26, "magnetic_order": "none"}, "notes_on_the_results": {"notes": ["Within 1.5 eV of the Fermi level the density of states, per eV and atom and averaged over about 0.1 eV, is highest (0.70) at the upper end of that range. Within 1.5 eV of the Fermi level it is lowest (0.15) at +1.15 eV."]}, "run_times": {"this_property": ["Our DFT code, r²SCAN single point with density of states, 2 runs (12 atoms, 7×7×7 k-mesh, 12×12×12 k-mesh for the density of states): 29 to 30 s each on 16 vCPUs (AMD EPYC).", "Of these, the runs added for the analysis of the shells (methods run: r²SCAN) used 8.0 vCPU-minutes.", "Of these, the runs added for the analysis of the Fermi level (methods run: r²SCAN) used 7.7 vCPU-minutes.", "A calculation may also rest on runs that weren't added for it."]}}